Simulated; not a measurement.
{"formula": "MgNb4Pt5", "space_group": "P4/mmm", "property": "plasma frequency and Fermi velocity", "method": {"name": "r²SCAN", "program": "The DFT code and BoltzTraP2 26.3.1", "known_error": "In our tests on 28 metals, its plasma frequencies missed the measured ones by 13% in the median and were mostly too high, most of all in the magnets Fe and FeSn, at 1.7 and 2.6 times the measured."}, "notes": ["BoltzTraP2 interpolated the bands from 338 irreducible k-points. The sums over the Fermi surface are at 300 K, without spin–orbit coupling. The plasma frequency is Drude's, unscreened. All electrons are taken to have one mean free path λ, which isn't calculated. Correlations that make electrons heavier are left out."], "structure": {"cell": {"a": 2.827, "c": 20.026}, "sites": [["Mg", "1a", 0, 0, 0], ["Nb", "2g", 0, 0, 0.194], ["Nb", "2g", 0, 0, 0.3981], ["Pt", "1d", 0.5, 0.5, 0.5], ["Pt", "2h", 0.5, 0.5, 0.0953], ["Pt", "2h", 0.5, 0.5, 0.2958]], "relaxed_in": "r²SCAN", "starting_structure": "a calculated one from the Alexandria database"}, "values": {"plasma_frequency_eV": 5.23, "rms_fermi_velocity_1e5_m_per_s": 6.39, "resistivity_times_mean_free_path_1e-16_ohm_m2": 12.4, "lowest_plasma_frequency_eV": 3.52, "highest_plasma_frequency_eV": 5.91, "resistivity_times_mean_free_path_along_best_axis_1e-16_ohm_m2": 9.93, "resistivity_times_mean_free_path_along_worst_axis_1e-16_ohm_m2": 24.3}, "ground_state": {"method": "r²SCAN", "program": "dft", "energy_above_hull_meV_per_atom": 5, "magnetic_order": "none"}, "notes_on_the_results": {"notes": ["The plasma frequency is 5.91 eV in the ab plane and 3.52 along c, with a root mean square of 5.23. On their own k-mesh, these sums have 0.41 states per eV and atom at the Fermi level.", "The resistivity times λ is 9.93 × 10⁻¹⁶ Ω m² in the ab plane and 24.3 along c, with a harmonic mean of 12.4."]}, "run_times": {"this_property": ["r²SCAN single point with band energies (10 atoms, 288 k-points, bands at 70 k-points): 18 s on 4 vCPUs (AMD EPYC).", "r²SCAN single point with band energies, 4 runs (10 atoms, 288 k-points): from 10 s (bands at 155 k-points) to 17 s (bands at 338 k-points) on 16 vCPUs (AMD EPYC), summing to 57 s.", "BoltzTraP2, band interpolation and Boltzmann transport, 3 runs (10 atoms, 14 bands): from 15 s (155 irreducible k-points) to 16 s (70 irreducible k-points) on 4 vCPUs (AMD EPYC), summing to 46 s.", "Together these used 19 vCPU-minutes."]}}